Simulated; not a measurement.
{"formula": "LiTlIn2I4", "space_group": "P2/m", "property": "spin–orbit splittings at the band edges", "method": {"name": "r²SCAN with spin–orbit coupling", "program": "dft", "known_error": "In our tests on 11 semiconductors with no atom heavier than tellurium, r²SCAN's split-off energies were typically 5% under the measured ones (in Carrier and Wei, arXiv:cond-mat/0403409), while its gaps are usually too narrow, and its spin splittings have had only one test against measurement (Sakano et al., arXiv:1205.3005)."}, "notes": ["The bands, and so the gap, were made self-consistent with spin–orbit coupling, with no atom moved.", "The crystal has an inversion, which with time reversal keeps every level twofold, so no band's spins are split.", "Coordinates of k are in the reciprocal axes of the conventional cell.", "The remaining notes are on the crystal's structure and ground state.", "Without spin–orbit coupling, the gap in r²SCAN+rVV10 of a halide of Tl or Pb is typically about 10% too narrow.", "With spin–orbit coupling a gap in r²SCAN+rVV10 is usually too narrow, so it needn't be nearer the real one than the gap without."], "values": {"r²SCAN_gap_without_the_coupling_eV": 1.37, "r²SCAN_gap_with_the_coupling_eV": 1.2, "valence_top_at": "Γ", "conduction_bottom_at": "zone-boundary point k = (0.5, 0.5, −0.5)", "valence_spin_splitting_meV": 0, "valence_spin_splitting_coefficient_α_eV_Å": 0, "conduction_spin_splitting_meV": 0, "conduction_spin_splitting_coefficient_α_eV_Å": 0}, "structure": {"cell": {"a": 8.257, "b": 4.675, "c": 8.292, "beta": 108.48}, "sites": [["Li", "1a", 0, 0, 0], ["Tl", "1f", 0, 0.5, 0.5], ["In", "1e", 0.5, 0.5, 0], ["In", "1g", 0.5, 0, 0.5], ["I", "2m", 0.2347, 0, 0.7697], ["I", "2n", 0.2245, 0.5, 0.2223]], "relaxed_in": "r²SCAN+rVV10", "starting_structure": "a calculated one from the Alexandria database"}, "ground_state": {"method": "r²SCAN+rVV10", "program": "dft", "energy_above_hull_meV_per_atom": 71, "magnetic_order": "none"}, "notes_on_the_results": {"notes": ["Without the coupling, neither edge is a threefold level that lies clear of the other bands, so no split-off energy is given."]}, "run_times": {"this_property": ["r²SCAN single point, 2 runs (8 atoms): 14 s (120 k-points) and 15 s (32 k-points) on 4 vCPUs (Intel Xeon).", "r²SCAN single point with band energies, 2 runs (8 atoms, 32 k-points): 12 s (bands at 26 k-points) and 23 s (bands at 88 k-points) on 4 vCPUs (Intel Xeon).", "r²SCAN+SOC single point with band energies (8 atoms, 32 k-points, with a search for the band edges over many further k-points): 8 s on 16 vCPUs (Intel Xeon).", "Together these used 6.4 vCPU-minutes."]}}